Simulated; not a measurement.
{"film": "amorphous In–Ga oxide (In:Ga = 1:2)", "defect": "an oxygen vacancy", "series": "Oxygen vacancies in amorphous In–Ga oxide (In:Ga = 1:2), from site to site", "method": "Plane-wave PAW DFT in our DFT code, at the one k-point (¼, ¼, ¼) and at the film's own fixed lattice. r²SCAN found the structures, with the middle of a smooth cutoff at 330 eV in the searches and then at 540 eV. HSE06, DD-PBE0 and HISS are single points at those structures, at 510 eV. DD-PBE0 has 1/ε∞ = 0.284 of exact exchange, by the film's calculated ε∞, and HISS is a double range-separated hybrid. An even number of electrons was relaxed without spin, and then tested for a lower magnetic state in r²SCAN, but in the hybrids only at saddles with a narrow gap. \"HSE06, relaxed\" is no single point, but has each structure converged again in HSE06. At each charge DFT relaxed starting structures about the site, and for a full shell that stayed there a learned potential proposed more. The lowest form at the site was taken, which needn't be the lowest in the cell. Where hops were searched, it then settled, step by step, into any lower minimum that it reaches with its electrons kept, either over less than 0.2 eV or, if that minimum is no hop away, by a way no higher than its lowest hop. Values are for the settled form unless they say otherwise. A vacancy lies at that O site of the perfect film which is left over when all O are matched to those by the least movement, so it can move while trapped electrons stay on some of the same metals. An ionised one often settles at another site, and its main level then includes that move. Annealing, which wasn't done, would let an ionised one find lower sites and the glass close up further about it, and so raise its levels. A formation energy has the Fermi level at the conduction edge, counts O from ½O₂ and H from ½H₂ at rest, and has Kumagai and Oba's correction for a charge's images. A level (q/q′) is the Fermi level at which those charges tie. Levels are counted from the same method's conduction edge in the perfect cell, with its atoms at rest, so a negative one is in the gap and a positive one in the band. That edge is at Γ, from a 2×2×2 mesh. Electrons that spread over more than a quarter of the atoms are the band's, and give no value. Atoms' shares and charges, lengths and harmonic wavenumbers are r²SCAN's. A free energy adds the ideal gas and three modes for each atom that comes or goes, and no other change in the film's vibrations or edges. To see whether the glass itself had relaxed, each full shell's form was undone, with any missing O put back in the best of up to 25 holes. A form one hop away wasn't, and may include such a gain. It's the end of one of the lowest few hops, and others may end lower. In, Ga and Zn count as bonded to O within 2.65, 2.35 and 2.5 Å, and to H within 2.45, 2.2 and 2.25. A bond to O is broken or made if it passes that by 0.15 Å on both sides. Coordinates are in Å from the O, the vacant site, the H or the middle of two H.", "film's_making": "The film is modelled by 8 cubic, periodic and stoichiometric cells of 180 atoms, with no surface and no hydrogen of their own. A learned potential cooled each from a melt, at 10 K/ps from 1,900 to 700 K, at no pressure. r²SCAN relaxed the cells to zero pressure, though a cube keeps a shear stress of about 1 GPa, and aged them: it put a vacancy (neutral, and +2) or a proton at each O, or a hydride beside each metal atom, relaxed, undid that and relaxed again, and kept any form that was over 0.04 eV lower with no O–O or metal–metal bond. A wider search can still find lower ones. A sputtered or ALD film isn't made so, and its structure may differ.", "known_errors": "At 34 sites r²SCAN's search was repeated with twice the effort and another seed. Of their 60 forms, 49 kept their energy within 0.05 eV. Seven came out lower, by up to 0.4 eV (about 30% of r²SCAN's gap), and four higher, by up to 0.75. Forms in five compositions were relaxed again in cells eight times as large, in r²SCAN at the lower cutoff and with no new search. Some bare vacancies then gave their electrons to the band, and fell by 0.4 to 1.5 eV (30% of r²SCAN's gap or more), so the small cell can hold forms that a film wouldn't. They were all three neutral ones whose filled level lay within 0.3 eV of the conduction edge, three of 13 from there to 0.7, and seven of nine at +1 within 0.6, but none of 13 deeper forms. With electrons kept at the defect, 39 levels moved by 0.05 eV (root mean square; 4% of that gap), and 81 formation energies by 0.06, but 20 others, in which more than five atoms move over 0.5 Å, by 0.18 (15%). At the same structures, 16 r²SCAN levels differed in VASP by 0.04 eV, and 40 formation energies by 0.07 (root mean squares; 3 and 5% of the gap). From each method's conduction edge, 29 levels lay on average 0.57 eV higher in r²SCAN than in the RPA with G₀W₀'s edge, and 0.40 higher in HSE06 (19 and 14% of G₀W₀'s gap). DD-PBE0's and HISS's differed from the RPA's by 2 and 5% of it (root mean squares), though their gaps are 17% wider. Where the ionised vacancy barely stays at its site, how far it settles depends on the search. ", "lab_check": "We found no measured thermodynamic level or formation energy of this defect in an amorphous film, so those and their trends with composition are unchecked. In crystalline ZnO, each method makes the vacancy deep, with no stable +1 charge, as is observed. Its filled level's depth there was 32% (1.0 eV) less than its absorption peak's energy in HSE06, which misses our bar of 0.8 eV, and 9 to 11% less in DD-PBE0 and HISS. With no bar set, 53 neutral vacancies' filled levels in amorphous InGaZnO₄ were compared with the mean optical depths of states in two sorts of transistor, which were put down to vacancies only by comparison with DFT. On average HSE06's were 17 and 31% too shallow, DD-PBE0's 36 and 13% too deep, and HISS's within 15%. HSE06's gap of amorphous InGaZnO₄ is 21% under measured ones, and DD-PBE0's and HISS's are 8 to 9% over.", "cell": {"atoms": "In24 Ga48 O108", "side_Å": 13.11, "film's_density_g/cm³": 5.82}, "site": "cell 7, site 89 (Ga3), an O that was chosen at random, apart from its cell's others", "that_O_in_the_perfect_film": {"its_metals_(and_how_many_O_each_has)": "Ga at 1.82 Å (4 O), Ga at 1.85 Å (5 O), Ga at 1.95 Å (5 O)", "Bader_charge_e": -1.33, "electron's_potential_energy_over_the_mean_at_O_eV": 0.04, "atoms_within_3.5_Å_xyz": "O 0.00 0.00 0.00; Ga 1.81 0.04 -0.19; Ga -0.92 -1.21 -1.04; Ga -1.53 0.89 0.80; O -2.39 -0.74 0.40; O -0.55 1.34 2.33; O -1.87 1.86 -0.83; O 0.52 -1.23 -2.47; O 2.22 -1.76 -0.02; O 2.25 1.04 -1.65; O 2.71 0.99 1.15; O -0.68 -2.98 -0.57; O -0.09 -1.89 2.53; In 0.65 -3.08 1.06; O -2.23 -0.74 -2.35; In 0.69 -0.20 3.34"}, "cell's_gap_eV": {"r²SCAN": 1.77, "HSE06": 2.87, "DD-PBE0": 3.91, "HISS": 3.87, "HSE06, relaxed": 2.91}, "calculated_static_permittivity_in_the_correction": 12.8, "charges": [{"charge": "+2", "starting_structures": "28, of which 4 went to another place or bonding", "film's_change": {"furthest_move": "In by 1.21 Å", "move_over_0.5_Å": "6 In, 14 O and 3 Ga", "bonds_broken": "8 In–O and 4 Ga–O", "bonds_made": "7 In–O and 4 Ga–O"}, "atoms_within_3.5_Å_xyz": "Ga 1.78 -0.19 -0.84; O -1.91 -0.73 0.40; Ga -1.65 1.09 0.79; O 1.96 0.44 0.96; Ga -1.08 -1.67 -1.04; O 0.52 -1.23 -1.92; O -0.56 1.25 2.21; O -1.79 1.94 -0.87; O 1.67 1.29 -1.83; O -0.15 -2.02 2.42; In 0.77 -0.32 3.12; O -2.04 -0.78 -2.44; O -0.59 -3.28 -0.34; O 2.78 -1.77 -0.97", "formation_energy_eV": {"r²SCAN": 4.13, "HSE06": 4.3, "DD-PBE0": 5.24, "HISS": 5.36, "HSE06, relaxed": 4.37}, "of_which_the_images'_correction_in_r²SCAN_eV": 0.47, "a_lower_form_one_hop_away": {"hop": "the vacancy moves", "barrier_in_r²SCAN_eV": 0.58, "formation_energy_eV": {"r²SCAN": 3.8, "HSE06": 4.03, "DD-PBE0": 4.97, "HISS": 5.14, "HSE06, relaxed": 4.06}}}, {"charge": "+1", "starting_structures": "6, of which 1 gave electrons to the conduction band", "trapped_electrons": {"of_the_highest_filled_level": "Ga with 4 O has 24% (and gains 0.43 e), Ga with 4 O has 16% (and gains 0.27 e)", "closest_of_those_metals": "Ga–Ga at 2.68 Å, against 3.13 in the perfect film"}, "film's_change": {"furthest_move": "In by 1.06 Å", "move_over_0.5_Å": "3 In, 6 O and 2 Ga", "bonds_broken": "5 In–O and 2 Ga–O", "bonds_made": "2 In–O and 3 Ga–O"}, "trapped_electrons'_Kohn–Sham_level_eV": {"r²SCAN": -0.96, "HSE06": -1.57, "DD-PBE0": -2.52, "HISS": -2.23, "HSE06, relaxed": -1.6}, "formation_energy_eV": {"r²SCAN": 4.45, "HSE06": 4.48, "DD-PBE0": 5.01, "HISS": 5.3, "HSE06, relaxed": 4.5}, "of_which_the_images'_correction_in_r²SCAN_eV": 0.11}, {"charge": "0", "starting_structures": "28, of which 1 gave electrons to the conduction band", "trapped_electrons": {"of_the_highest_filled_level": "Ga with 3 O has 19% (and gains 0.64 e), Ga with 3 O has 18% (and gains 0.61 e)", "closest_of_those_metals": "Ga–Ga at 2.42 Å, against 3.13 in the perfect film"}, "film's_change": {"furthest_move": "In by 0.99 Å", "move_over_0.5_Å": "1 In, 5 O and 1 Ga", "bonds_broken": "2 In–O and 3 Ga–O", "bonds_made": "2 In–O and 3 Ga–O"}, "atoms_within_3.5_Å_xyz": "Ga 1.35 -0.20 -0.48; Ga -0.87 -1.14 -0.72; Ga -1.77 1.16 0.95; O -2.22 -0.60 0.58; O 2.12 0.54 1.20; O -0.52 1.39 2.21; O 1.89 1.18 -1.54; O -1.85 1.90 -0.76; O 0.76 -0.97 -2.74; O -0.65 -2.98 -0.44; O -0.15 -1.89 2.45; O -2.12 -0.78 -2.20; O 2.45 -1.79 -0.92; In 0.82 -0.19 3.10", "trapped_electrons'_Kohn–Sham_level_eV": {"r²SCAN": -1.28, "HSE06": -2.0, "DD-PBE0": -2.95, "HISS": -2.68, "HSE06, relaxed": -2.02}, "formation_energy_eV": {"r²SCAN": 3.79, "HSE06": 3.6, "DD-PBE0": 3.69, "HISS": 4.06, "HSE06, relaxed": 3.59}}], "level_(+2/0)_from_the_conduction_edge_eV": {"r²SCAN": -0.17, "HSE06": -0.35, "DD-PBE0": -0.77, "HISS": -0.65, "HSE06, relaxed": -0.39}, "that_level_with_the_lower_forms_one_hop_away_eV": {"r²SCAN": 0.0, "HSE06": -0.21, "DD-PBE0": -0.64, "HISS": -0.54, "HSE06, relaxed": -0.24}, "stable_charge_at_the_conduction_edge,_before_any_hop": {"r²SCAN": "0", "HSE06": "0", "DD-PBE0": "0", "HISS": "0", "HSE06, relaxed": "0"}, "those_methods_agree_on_it": true, "levels_with_every_charge_at_the_chosen_site_eV": {"(+2/+1)": {"r²SCAN": 0.32, "HSE06": 0.18, "DD-PBE0": -0.23, "HISS": -0.06, "HSE06, relaxed": 0.13}, "(+1/0)": {"r²SCAN": -0.66, "HSE06": -0.88, "DD-PBE0": -1.32, "HISS": -1.24, "HSE06, relaxed": -0.91}}, "correlation_energy_U_there,_the_second_electron's_level_less_the_first's_eV": {"r²SCAN": -0.98, "HSE06": -1.06, "DD-PBE0": -1.09, "HISS": -1.18, "HSE06, relaxed": -1.04}, "notes": ["At charge +2, the film doesn't go back once the defect is undone, but in r²SCAN stays 0.22 eV over where it began.", "At charge 0, the film doesn't go back once the defect is undone, but in r²SCAN stays 0.09 eV over where it began."], "note_on_the_runs": "A run of rough relaxations has up to four, with the time of all and the steps of the longest.", "run_times": ["rough r²SCAN relaxations of a search, in our DFT code, 49 runs (179 to 180 atoms): 129 to 4,512 s each on 4 vCPUs (AMD EPYC, Intel Xeon).", "relaxations with a learned potential, and not DFT, 2 runs (179 atoms): 5 s each on one shared H100.", "r²SCAN relaxation and single point, in our DFT code, 5 runs (179 to 180 atoms): 179 to 498 s each on 8 vCPUs (AMD EPYC, Intel Xeon).", "single points in HSE06, DD-PBE0, HISS, with the search for lower states, in our DFT code, 3 runs (179 atoms): 41 to 171 s each on one H100.", "HSE06 relaxation and single point, in our DFT code, 3 runs (179 atoms): 31 to 64 s each on one H100.", "the molecule O₂ in each method, in our DFT code (2 atoms): 44 s on one H200.", "r²SCAN force constants by finite differences, in our DFT code (180 atoms): 222 s on 8 vCPUs (AMD EPYC).", "rough r²SCAN relaxations of a search, in our DFT code (180 atoms): 8 s on one H200.", "r²SCAN relaxation and single point, in our DFT code (180 atoms): 14 s on one H200.", "single points in HSE06, DD-PBE0, HISS, with the search for lower states, in our DFT code (180 atoms): 48 s on one H200.", "HSE06 relaxation and single point, in our DFT code (180 atoms): 20 s on one H200.", "single points in r²SCAN, HSE06, DD-PBE0, HISS, with the search for lower states, in our DFT code (180 atoms): 136 s on one H200.", "single points in HSE06, with the search for lower states, in our DFT code (180 atoms): 41 s on one H200."]}